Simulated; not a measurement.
{"formula": "Ti2IrPdCu2Al2", "space_group": "P-4m2", "property": "plasma frequency and Fermi velocity", "method": {"name": "r²SCAN", "program": "The DFT code and BoltzTraP2 26.3.1", "known_error": "In our tests on 28 metals, its plasma frequencies missed the measured ones by 13% in the median and were mostly too high, most of all in the magnets Fe and FeSn, at 1.7 and 2.6 times the measured."}, "notes": ["BoltzTraP2 interpolated the bands from 180 irreducible k-points. The sums over the Fermi surface are at 300 K, without spin–orbit coupling. The plasma frequency is Drude's, unscreened. All electrons are taken to have one mean free path λ, which isn't calculated. Correlations that make electrons heavier are left out."], "values": {"plasma_frequency_eV": 3.08, "rms_fermi_velocity_1e5_m_per_s": 3.03, "resistivity_times_mean_free_path_1e-16_ohm_m2": 16.1, "lowest_plasma_frequency_eV": 3.07, "highest_plasma_frequency_eV": 3.1, "resistivity_times_mean_free_path_along_best_axis_1e-16_ohm_m2": 15.9, "resistivity_times_mean_free_path_along_worst_axis_1e-16_ohm_m2": 16.2}, "structure": {"cell": {"a": 4.3, "c": 6.088}, "sites": [["Ti", "2g", 0, 0.5, 0.2435], ["Ir", "1a", 0, 0, 0], ["Pd", "1c", 0.5, 0.5, 0.5], ["Cu", "1b", 0.5, 0.5, 0], ["Cu", "1d", 0, 0, 0.5], ["Al", "2g", 0, 0.5, 0.7501]], "relaxed_in": "r²SCAN", "starting_structure": "a calculated one from the Open Quantum Materials Database"}, "ground_state": {"method": "r²SCAN", "program": "dft", "energy_above_hull_meV_per_atom": 25, "magnetic_order": "none"}, "notes_on_the_results": {"notes": ["The plasma frequency is 3.07 eV in the ab plane and 3.10 along c, with a root mean square of 3.08. On their own k-mesh, these sums have 0.56 states per eV and atom at the Fermi level.", "The resistivity times λ is 16.2 × 10⁻¹⁶ Ω m² in the ab plane and 15.9 along c, with a harmonic mean of 16.1."]}, "run_times": {"this_property": ["r²SCAN single point with band energies, 2 runs (8 atoms, 392 k-points): 19 s (bands at 75 k-points) and 27 s (bands at 180 k-points) on 4 vCPUs (AMD EPYC).", "r²SCAN single point with band energies (8 atoms, 392 k-points, bands at 320 k-points): 16 s on 16 vCPUs (AMD EPYC).", "BoltzTraP2, band interpolation and Boltzmann transport, 2 runs (8 atoms, 5 bands): 3 s (75 irreducible k-points) and 3 s (180 irreducible k-points) on 4 vCPUs (Intel Xeon).", "Together these used 7.7 vCPU-minutes."]}}